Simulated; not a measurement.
{"formula": "ScNi2Cu3", "space_group": "P6/mmm", "property": "optical response and colour of a metal", "method": {"name": "r²SCAN", "program": "dft", "known_error": "In our tests on 21 metals, its reflectance near 633 nm missed the measured one by 4 percentage points in the median, but by 19 to 28 in copper, TiN and AuAl₂, and in an earlier test by 38 in VN."}, "notes": ["The spectrum is that of independent particles, without local fields or spin–orbit coupling. The free electrons' damping isn't calculated, but taken as 0.1 eV. The transitions between bands are smeared by 0.1 eV, and their lifetimes, which would smooth peaks and dips, are left out.", "A reflectance is a flat surface's at normal incidence, and the colour is that of its mirror reflection in daylight. They and ε are means over polarisations. The film is free-standing and has that mean ε, and the sunlight is AM1.5G. The sphere is far smaller than the wavelength, and a value for a range is a mean over photon energy. The dip is the lowest clear local minimum from 390 to 750 nm, and its place is only rough.", "r²SCAN puts the filled d bands of Cu too high, so any transitions from them begin too low, in a true metal by some tenths of an eV.", "The lowest plasmon is taken as the first energy at which ε₁ rises through zero with an ε₂ under 2, or under 5 if that zero is sharp."], "values": {"unscreened_plasma_energy_of_free_electrons_eV": 4.69, "least_unscreened_plasma_energy_over_polarisations_eV": 4.46, "polarisation_of_plasmon_and_onset": "along c", "lowest_plasmon_eV": null, "interband_onset_eV": null, "reflectance_percent": {"450 nm": 59, "550 nm": 58, "633 nm": 55, "650 nm": 57}, "permittivity_at_633_nm": {"ε1": -2.4, "ε2": 18}, "dip_in_reflectance": {"wavelength_nm": 480, "reflectance_percent": 55}, "interband_ε2": {"0.5 eV": 138, "0.75 eV": 46, "1 eV": 28, "1.25 eV": 25, "1.5 eV": 20, "2 eV": 18, "3 eV": 14, "5 eV": 5.3}, "plasmonic_quality_−ε1/ε2_at_633_nm": 0.13, "colour_CIELAB": {"L*": 80, "a*": 1, "b*": -1, "C*": 1}, "sunlight_absorbed_by_an_opaque_piece_percent": 34, "daylight_through_a_10_nm_film_percent": 24, "width_of_hyperbolic_range_eV": 0.0, "absorption_of_a_small_sphere_in_water_um2_per_um3": {"400 to 700 nm": 16, "700 to 1350 nm": 5.1}, "mean_interband_ε2_from_800_to_2500_nm": 41}, "structure": {"cell": {"a": 4.756, "c": 4.012}, "sites": [["Sc", "1a", 0, 0, 0], ["Ni", "2c", "1/3", "2/3", 0], ["Cu", "3g", 0.5, 0, 0.5]], "relaxed_in": "r²SCAN", "starting_structure": "a calculated one from the Alexandria database"}, "ground_state": {"method": "r²SCAN", "program": "dft", "energy_above_hull_meV_per_atom": 49, "magnetic_order": "none"}, "notes_on_the_results": {"notes": ["The free electrons' plasma energy is 4.69 eV (4.5 across c and 5.1 along c). The plasmon is given for light polarised along c, where the crystal conducts best. That polarisation's ε₁ first rises through zero at 7.50 eV, but with an ε₂ of 2.1 that is too damped to count as a plasmon. With such a loss a zero counts only if its width is under a fifth of its energy, and this one's width is 1.78 eV. That polarisation has no plasmon up to 24 eV.", "For light polarised along c, the ε₂ of the transitions between bands is already over 1 at 0.3 eV, the lowest energy that is looked at, so no onset is given.", "At 633 nm, depending on the polarisation, it reflects 54% across c and 58% along c, a contrast of 4 points.", "The absorption of a small sphere of it in water has no strong, clear peak between 0.5 and 5 eV, but rises to 92 μm² per μm³ by 5 eV. The sphere's plasmon needs ε₁ near −3.5 and a small ε₂.", "From 7.51 eV to 8 eV, the highest that is looked at, ε₁ is negative for one polarisation and positive for another. But to count as hyperbolic it has to be larger in size than ε₂ in both, and no such range is 0.05 eV wide. Within that stretch it comes nearest at 7.84 eV, where ε is −0.70 + 2.1i across c and 0.59 + 2.5i along c."]}, "run_times": {"this_property": ["r²SCAN single point with independent-particle optics (6 atoms, 891 k-points, 95 bands, k·p interpolation between the k-points): 62 s on 4 vCPUs (AMD EPYC)."]}}